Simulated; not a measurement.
{"formula": "Ba3PbBr4F4", "space_group": "P4mm", "property": "effective masses", "method": {"name": "r²SCAN+rVV10 without spin–orbit coupling or phonons, as the bare bands' conductivity masses, averaged over each edge's carriers at 300 K", "program": "The DFT code and BoltzTraP2 26.3.1"}, "notes": ["A carrier's mass is the harmonic mean over directions.", "The distance to the next band is the least at one k-point, among the states within 0.1 eV of the edge.", "Spin–orbit coupling on its heavy atoms can change the masses markedly.", "Values are capped at 50 mₑ. A heavier mass is only rough, and the interpolation's noise can make it far too light.", "Coordinates of k are in the reciprocal axes of the conventional cell.", "The remaining notes are on the crystal's structure and ground state.", "Without spin–orbit coupling, the gap in r²SCAN+rVV10 of a halide of Tl or Pb is typically about 10% too narrow.", "With spin–orbit coupling a gap in r²SCAN+rVV10 is usually too narrow, so it needn't be nearer the real one than the gap without."], "caution": "Some of these results are doubtful; see the notes after them.", "values": {"electron_mass_mₑ": 0.82, "electron_masses_by_direction_mₑ": {"in the ab plane": 0.64, "along c": 1.9}, "electron_density_of_states_mass_mₑ": 0.8, "effective_density_of_conduction_states_at_300_K_per_cm3": 1.8e+19, "conduction_bottom_at": "Z", "distance_to_the_next_conduction_band_eV": 0.99, "hole_mass_mₑ": 4.8, "hole_masses_by_direction_mₑ": {"in the ab plane": 3.2, "along c": "over 50"}, "hole_density_of_states_mass_mₑ": 9.1, "effective_density_of_valence_states_at_300_K_per_cm3": 6.9e+20, "valence_top_at": "near k = (0.17, 0, 0.5)", "distance_to_the_next_valence_band_eV": 0.0}, "structure": {"cell": {"a": 4.427, "c": 14.775}, "sites": [["Ba", "1a", 0, 0, 0], ["Ba", "1a", 0, 0, 0.4895], ["Ba", "1b", 0.5, 0.5, 0.6861], ["Pb", "1b", 0.5, 0.5, 0.1873], ["Br", "1a", 0, 0, 0.26], ["Br", "1a", 0, 0, 0.7673], ["Br", "1b", 0.5, 0.5, 0.4073], ["Br", "1b", 0.5, 0.5, 0.9184], ["F", "2c", 0.5, 0, 0.0966], ["F", "2c", 0.5, 0, 0.5875]], "relaxed_in": "r²SCAN+rVV10", "starting_structure": "a calculated one, made by putting other elements into a structure from the Materials Project or the Crystallography Open Database and relaxing it with the learned potential PET-OMat"}, "ground_state": {"method": "r²SCAN+rVV10", "program": "dft", "energy_above_hull_meV_per_atom": 10, "magnetic_order": "none"}, "notes_on_the_results": {"notes": ["Holes, whose edge lies at a point near k = (0.17, 0, 0.5): 3.21 mₑ in the ab plane and 120 along c, with a harmonic mean of 4.76. Their density-of-states mass, with all bands and valleys, is 9.12 mₑ. At the edge's own wavevector, the next band lies 0.19 eV lower. Among the states within 0.1 eV of the edge, that vertical distance falls to zero."], "on_the_method": {"known_error": "We have no test on bands as narrow as its holes', whose masses depend strongly on the functional, and whose real carriers often hop as small polarons."}}, "run_times": {"this_property": ["r²SCAN+rVV10 single point with band energies, 2 runs (12 atoms, 32 k-points): 10 s (bands at 1 k-point) and 14 s (bands at 30 k-points) on 4 vCPUs (Intel Xeon).", "r²SCAN+rVV10 single point with band energies, 4 runs (12 atoms, 32 k-points): from 10 s (bands at 120 k-points) to 19 s (bands at 320 k-points) on 16 vCPUs (Intel Xeon), summing to 59 s.", "BoltzTraP2, band interpolation and Boltzmann transport (12 atoms, 7 bands, 250 irreducible k-points): 8 s on 4 vCPUs (Intel Xeon).", "Together these used 18 vCPU-minutes."]}}